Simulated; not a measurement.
{"formula": "ZnSiP2", "space_group": "I-42d", "property": "relaxed structure and ground state", "method": {"name": "r²SCAN+D3", "program": "dft", "in_general": "The crystal is relaxed with density functional theory in a plane-wave PAW code, using r²SCAN+D3, with spin. That is r²SCAN, a meta-GGA functional, with the D3(BJ) correction for dispersion forces. DFT starts from a learned potential's guess (PET-MAD or PET-OMat) where that lies near the starting structure, and from the starting structure too where the guess goes far. A few collinear magnetic orders are tried wherever a moment survives, and the relaxation keeps the starting symmetry unless such an order lowers it. All this is at 0 K, for perfectly ordered crystals, without zero-point energy, spin–orbit coupling or a Hubbard U. D3 adds an attraction between pairs of atoms, whose strength goes by their elements and their numbers of neighbours. It is used with Becke–Johnson damping and without its three-body term. D4 has one, but its pair terms differ too, since they depend on charges and have other fitted numbers. In the binding between layers, chains or molecules, that difference outweighed the triples in about half of 38 crystals that we compared. For some elements the pairs' strength can change abruptly with the number of neighbours, which put steps of up to 75 meV per atom in the energies of their measured crystals as we scaled the cells. Such steps turned up with Cr, Mn, Fe, Co, Ni, Ge, Mo, Tc, Ru, Pd, In, Sn, W, Re, Tl and Pb, though seldom with some of them."}, "structure": {"cell": {"a": 5.351, "c": 10.416}, "sites": [["Zn", "4a", 0, 0, 0], ["Si", "4b", 0, 0, 0.5], ["P", "8d", 0.2663, 0.25, 0.125]], "relaxed_in": "r²SCAN+D3", "starting_structure": "a calculated one from the Open Quantum Materials Database", "before_relaxation": {"space_group": "I-42d", "cell": {"a": 5.412, "c": 10.493}, "sites": [["Zn", "4a", 0, 0, 0], ["Si", "4b", 0, 0, 0.5], ["P", "8d", 0.2675, 0.25, 0.125]]}}, "values": {"volume_Å3_per_atom": 18.64, "density_g_per_cm3": 3.46, "formation_energy_eV_per_atom": -0.4, "band_gap_eV": 1.52, "least_direct_gap_eV": 1.52, "magnetic_order": "none"}, "notes_on_the_results": {"notes": ["Relaxed ZnSiP₂: space group I-42d, 8 atoms in the primitive cell, 18.64 Å³ per atom, 3.46 g/cm³", "Neighbours: Zn has 4 P at 2.35 Å [ZnP₄ tetrahedron]. Si has 4 P at 2.25 Å [SiP₄ tetrahedron]. P has 2 Si at 2.25 Å and 2 Zn at 2.35 Å. The shortest Zn–Zn distance is 3.73 Å, Zn–Si 3.73 Å and Si–Si 3.73 Å.", "Formation energy: −0.400 eV per atom, from hcp Zn (space group P6_3/mmc), Si (space group Fd-3m) and black P (space group Cmce; measured enthalpies start from red P or else from white P, which lies higher).", "Magnetism: no moments survive from a start with parallel spins.", "Band gap (r²SCAN+D3): 1.52 eV, direct, at Γ."]}, "run_times": {"this_calculation": ["r²SCAN+D3 single point, 2 runs (8 atoms): 8 s (75 k-points, spin-polarised) and 11 s (245 k-points) on 4 vCPUs.", "r²SCAN+D3 relaxation (8 atoms, 75 k-points, 5 steps): 13 s on 4 vCPUs (AMD EPYC).", "r²SCAN+D3 single point with band energies, 2 runs (8 atoms, 75 k-points): 4 s (bands at 11 k-points) and 8 s (bands at 61 k-points) on 4 vCPUs (AMD EPYC).", "s-dftd3, D3 dispersion energies at several volumes (8 atoms): 2 s on 4 vCPUs (AMD EPYC).", "Together these used 3.1 vCPU-minutes."]}}